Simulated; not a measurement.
{"formula": "Eu5O4(SeO3)2I3", "space_group": "C2/m", "property": "band gap", "method": {"name": "HSE06, without phonons or spin–orbit coupling", "program": "dft", "known_error": "We have no test on trivalent europium, whose empty 4f level may set the gap, and in our tests on three chalcogenides of divalent europium, whose gaps start from 4f levels, HSE06 was 1 to 1.5 eV narrower than the measured gap."}, "notes": ["Spin–orbit coupling, which is left out, may narrow this gap.", "In our tests on 207 iodides, it took 0.2 eV off the gap in the median, and up to 0.5.", "HSE06 with spin–orbit coupling isn't set up here for magnets.", "Coordinates of k are in the reciprocal axes of the conventional cell.", "The remaining notes are on the crystal's structure and ground state.", "r²SCAN can make the volume of a compound of divalent Eu 5% too small. It also binds trivalent Eu too weakly, by about 0.6 eV for each Eu atom beyond its usual error, in our test against measurement.", "r²SCAN can choose the wrong magnetic order in a metal."], "caution": "The crystal's structure or ground state is in some doubt; see the notes after the results.", "structure": {"cell": {"a": 12.669, "b": 5.546, "c": 11.007, "beta": 94.42}, "sites": [["Eu", "2a", 0, 0, 0], ["Eu", "4i", 0.2959, 0, 0.0952], ["Eu", "4i", 0.3841, 0, 0.7878], ["Se", "4i", 0.0758, 0, 0.7207], ["I", "2d", 0, 0.5, 0.5], ["I", "4i", 0.1986, 0, 0.3698], ["O", "4i", 0.2034, 0, 0.7728], ["O", "8j", 0.0379, 0.2364, 0.8108], ["O", "8j", 0.1475, 0.2509, 0.0533]], "relaxed_in": "r²SCAN", "starting_structure": "a guess, made by putting other elements into another crystal's structure, and relaxing or resizing it with learned potentials"}, "values": {"band_gap_eV": 0.59, "gap_type": "direct", "valence_top_at": "zone-boundary point k = (0, 0, 0.5)", "conduction_bottom_at": "zone-boundary point k = (0, 0, 0.5)", "least_direct_gap_eV": 0.59, "band_gap_with_spin_orbit_eV": null}, "ground_state": {"method": "r²SCAN", "program": "dft", "energy_above_hull_meV_per_atom": 0, "band_gap_eV": 0.0, "band_gap_with_spin_orbit_eV": 0.0, "magnetic_order": "ferromagnetic", "kind_of_order_is_decided_in_this_method": false}, "notes_on_the_results": {"notes": ["Both edges belong to the majority spin.", "The conduction bands are as low at Γ, to within 0.01 eV.", "The structure was relaxed as a metal's, since r²SCAN leaves it no gap.", "The remaining notes are on the crystal's structure and ground state.", "Its Eu has a moment of about 6 μB, which marks it as trivalent, or nearly so. The real trivalent ion has no moment in its ground state, since its orbital moment, which is left out here, cancels its spin. r²SCAN also puts its one empty majority-spin 4f level at or just above the Fermi level, which closes any real gap or makes it far too narrow.", "The magnetic order is undecided, since the lowest states are too close to rank with confidence.", "r²SCAN puts europium's filled 4f states too high, which often closes a gap, and then makes its magnetic order unreliable. In that functional the crystal's electrons nearly fill whole bands, so the real one may well be a semiconductor.", "Spin–orbit coupling takes the ground state's density of states at the Fermi level from 0.55 to 0.74 per eV per atom. So large a change may come from a sharp peak, and is then unreliable."]}, "run_times": {"this_property": ["HSE06 single point with band energies, 3 runs (20 atoms, 50 k-points, spin-polarised): from 3.1 min to 4.1 min (both of those: bands at 11 k-points) on 32 vCPUs (Intel Xeon), summing to 10 min.", "PBEsol+U single point, 2 runs (20 atoms, 9 k-points, spin-polarised): 17 to 26 s each on 4 vCPUs (Intel Xeon).", "PBEsol+U search for the lowest filling of the orbitals (20 atoms, 9 k-points, spin-polarised, light settings): 9.4 min on 4 vCPUs (Intel Xeon).", "Together these used 6.3 vCPU-hours."]}}